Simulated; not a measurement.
{"formula": "AsIF3", "space_group": "Pc", "property": "Bader charges", "method": {"name": "r²SCAN+rVV10, with Bader's analysis of the density", "program": "our DFT code", "known_error": "In our tests on over 100 crystals, our DFT code's and VASP's mean charges of an element differed by 0.01 e in the median, and by about 0.3 e at most, in perchlorates, where our DFT code's match a calculation with all the electrons."}, "notes": ["A Bader charge is not an oxidation state: in a salt it's usually smaller, and in an alloy it also counts how the atoms share the space.", "Our own script averages the atoms' charges, and gives any maximum of the density on a bond between two like atoms of a non-metal or metalloid to those atoms.", "Electrons between the atoms, as in an electride, count as an atom's unless the density has a maximum there.", "The values leave out spin–orbit coupling."], "caution": "The crystal's structure or ground state is in some doubt; see the notes after the results.", "values": {"mean_charges_e": {"As": 2.06, "I": 0.04, "F": -0.7}, "mean_basin_volumes_Å3": {"As": 16.1, "I": 39.8, "F": 16.6}}, "structure": {"cell": {"a": 4.672, "b": 10.008, "c": 5.803, "beta": 128.65}, "sites": [["As", "2a", 0, 0.161, 0], ["I", "2a", 0.0054, 0.5242, -0.0177], ["F", "2a", 0.3483, 0.1911, -0.0241], ["F", "2a", 0.6498, 0.1924, 0.6265], ["F", "2a", 0.9978, -0.0099, 0.95]], "relaxed_in": "r²SCAN+rVV10", "starting_structure": "a calculated one from the Alexandria database"}, "ground_state": {"method": "r²SCAN+rVV10", "program": "our DFT code", "energy_above_hull_meV_per_atom": 45, "magnetic_order": "none"}, "notes_on_the_results": {"notes": ["The remaining notes are on the crystal's structure and ground state.", "The crystal's relaxation moved far from the starting structure.", "The crystal's structure is within 0.1 Å of space group Aem2.", "In our runs, under 1% of the halogen-rich crystals that began from a measured structure were metals without moments. So the real crystal may distort, split its valences or take moments, and have a gap, though HSE06 seldom opened one in such a metal's own structure."]}, "run_times": {"this_property": ["Our DFT code, r²SCAN+rVV10 single point with Bader charges (10 atoms, 480 k-points): 27 s on 16 vCPUs (Intel Xeon)."]}}